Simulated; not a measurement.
{"formula": "La3Al2Ge3", "space_group": "Cmcm", "property": "relaxed structure and formation energy", "method": {"name": "r²SCAN", "program": "dft", "known_error": "On alloys and other crystals with few anions or none in our tests, it missed measured formation enthalpies by 0.05 eV per atom and volumes by 1.5% on average. Its competing phases and elements may have used any of our builds. Put on one zero, their energies agreed within 0.13 meV per atom in nine of ten, but about one magnetic run in fifty ended in another state."}, "notes": ["A learned potential took the relaxation's first steps, and DFT finished it. No distortion of lower symmetry was looked for, except any that an order of spins or orbitals brings, so the crystal may be unstable against one.", "The states at the Fermi level are averaged over about 0.1 eV.", "A label such as La1 counts that element's sites, in the structure's order.", "The formation energy is relative to double hcp La, fcc Al and diamond Ge.", "Our list of phases has no other structure of this formula, so none was compared."], "caution": "Some of these results are doubtful; see the notes after them.", "structure": {"cell": {"a": 4.308, "b": 11.849, "c": 15.067}, "sites": [["La", "4c", 0, 0.1464, 0.25], ["La", "8f", 0, 0.4387, 0.1109], ["Al", "8f", 0, 0.2719, 0.5993], ["Ge", "4c", 0, 0.8557, 0.25], ["Ge", "8f", 0, 0.1321, 0.044]], "relaxed_in": "r²SCAN", "before_relaxation": {"source": "a calculated one from the Alexandria database", "space_group": "Cmcm", "cell": {"a": 4.324, "b": 11.783, "c": 15.085}, "sites": [["La", "4c", 0, 0.146, 0.25], ["La", "8f", 0, 0.439, 0.1108], ["Al", "8f", 0, 0.2719, 0.6013], ["Ge", "4c", 0, 0.8584, 0.25], ["Ge", "8f", 0, 0.1307, 0.0432]]}}, "values": {"formation_energy_eV_per_atom": -0.747, "energy_above_hull_meV_per_atom": 91, "cohesive_energy_eV_per_atom": 4.57, "band_gap_eV": 0.0, "states_at_fermi_level_per_eV_per_atom": 0.4, "unenhanced_sommerfeld_coefficient_mJ_per_K2_per_mol_of_atoms": 0.94, "density_g_per_cm3": 5.95, "volume_Å3_per_atom": 24.03, "magnetic_order": "antiferromagnetic", "kind_of_order_is_decided_in_this_method": true, "net_moment_μB_per_formula_unit": 0.0, "dimensions_of_bonding": 3, "is_polar": false, "nearest_neighbours_Å": {"Al–Ge": 2.57, "La–Ge": 3.11}, "neighbours": {"La1": "5 Ge (2 at 3.11, 2 at 3.29 and 1 at 3.44 Å), 4 Al at 3.28 Å and 4 La at 3.88 Å", "La2": "6 Ge (2 at 3.16, 2 at 3.28 and 2 at 3.30 Å), 4 Al (2 at 3.30, 1 at 3.43 and 1 at 3.73 Å) and 3 La (1 at 3.64 and 2 at 3.88 Å) [1 more Ge at 3.77 Å]", "Al": "4 Ge (2 at 2.57, 1 at 2.72 and 1 at 2.73 Å) and 5 La (2 at 3.28, 2 at 3.30 and 1 at 3.43 Å)", "Ge1": "2 Al at 2.73 Å (113° apart) and 7 La (4 at 3.16, 2 at 3.29 and 1 at 3.44 Å)", "Ge2": "3 Al (2 at 2.57 and 1 at 2.72 Å) and 5 La (1 at 3.11, 2 at 3.28 and 2 at 3.30 Å) [1 more La at 3.77 Å]"}, "shortest_distances_of_other_pairs_Å": {"Ge–Ge": 3.4, "Al–Al": 3.72}, "lowest_mixture_of_other_formulas": [{"formula": "LaAlGe", "space_group": "I4_1md", "share_of_atoms": 0.75, "formation_energy_eV_per_atom": -0.803, "structure_is_from": "the Materials Project"}, {"formula": "LaGe", "space_group": "Cmcm", "share_of_atoms": 0.25, "formation_energy_eV_per_atom": -0.942, "structure_is_from": "the Materials Project"}], "energy_above_that_mixture_meV_per_atom": 91}, "notes_on_the_results": {"notes": ["The hull is built from a list of measured and predicted phases of these elements, in the same method. Most of those were relaxed by a learned potential and then loosely by DFT, which in a few left the potential's cell as it was. Unlike the crystal, the competing phases and elements weren't searched for opposed orders of spins that no one atom holds, which could lower some of them.", "Each spin is spread over several atoms or lies between them. The spin density's absolute value adds up to 0.99 μB per formula unit, and the moments within atomic spheres, without their signs, to 0.30. The state that counts as parallel spins has a net moment of 1.01 μB per formula unit. DFT often gives a metal weak moments that the real one lacks, so this one's may not be real.", "In its magnetic order, a distortion strains the crystal by up to 0.4% and shifts atoms by up to 0.03 Å, which is averaged out in the structure that is given."]}, "run_times": {"relaxation_and_ground_state": ["The learned potential PET-MAD, first guess at the structure, which DFT may not use (16 atoms): 13 s on 4 vCPUs (AMD EPYC).", "r²SCAN single point, 2 runs (16 atoms): 18 s (96 k-points, light settings) and 44 s (24 k-points, spin-polarised) on 4 vCPUs.", "r²SCAN single point, 9 runs: from 15 s (16 atoms, 96 k-points, spin-polarised, light settings) to 85 s (16 atoms, 288 k-points, spin-polarised) on 16 vCPUs, summing to 5.2 min.", "r²SCAN relaxation, 3 runs (16 atoms, 120 k-points): from 18 s (6 steps) to 59 s (spin-polarised, 6 steps) on 16 vCPUs (AMD EPYC), summing to 2.1 min.", "r²SCAN single point, 21 runs (spin-polarised): from 43 s (32 atoms, 20 k-points, light settings) to 19 min (16 atoms, 288 k-points) on 4 vCPUs (Intel Xeon), summing to 62 min.", "r²SCAN single point, 4 runs (32 atoms, spin-polarised): from 2.2 min to 9.6 min (both of those: 150 k-points) on 16 vCPUs (Intel Xeon), summing to 20 min.", "r²SCAN relaxation, 3 runs (32 atoms, spin-polarised): from 1.8 min (60 k-points, 6 steps) to 5.8 min (60 k-points, 5 steps) on 16 vCPUs (Intel Xeon), summing to 9.8 min.", "r²SCAN single point with band energies (32 atoms, 160 k-points, bands at 96 k-points, spin-polarised): 5.9 min on 16 vCPUs (Intel Xeon).", "Together these used 16 vCPU-hours."]}}